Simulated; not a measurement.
{"formula": "Sm3OsO7", "space_group": "Cmcm", "property": "orbital make-up of the electronic states", "method": {"name": "r²SCAN, with Löwdin's projections of the states", "program": "our DFT code", "known_error": "In our tests on 61 crystals, our DFT code and VASP agreed within 0.05 eV on a centre and 1 point on a share nine times in ten, but another choice of orbitals often changes a share by 10 to 60% of itself, and typically moves a centre by 0.1 eV, or by 0.3 for an early metal's d and 0.7 for a metal's p."}, "notes": ["Our DFT code projects the states on free atoms' orbitals, made orthogonal by Löwdin's method, and our own script averages over energy, so counts and shares are approximate.", "A shell's centre is the mean energy of the middle 80% of its filled states, over all its element's atoms, and its marks are the means around their 10% and 90% points. Its count includes its share of the bonds, so a formally empty shell has one too.", "What a shell has below the lowest energy that is counted, as in the 2s bands of N, O and F, is left out, so its count can be short.", "Energies are from the valence-band top, and states are counted down to −12 eV. A shell may have gaps between its marks, so its centre is a mean and needn't be a level. Weight in a distant band can pull a mark far out, and the centre too.", "The shares of the highest filled and the lowest empty state are means over any states that are degenerate with them. Those within 0.3 eV can differ, since a flatter band nearby can outweigh that state.", "The rest of the states lies in shells that aren't named, such as most elements' outer s, or in no orbital, as between the atoms. Most metals' empty p shells aren't projected on, so their neighbours' counts and shares take in part of that weight.", "The d shell of Sm is wide enough to take in part of the neighbours' states, so its weight in the filled states can be too high.", "These states are calculated without spin–orbit coupling, which would split Os 5d.", "The remaining notes are on the crystal's structure and ground state.", "Sm is calculated as trivalent, with its 4f electrons held in the core, so their moment and levels are left out. Its PAW file is pslibrary's, regenerated with an added f projector that was set by agreement with VASP.", "Sm's empty 4f level may really lie below the conduction band, and narrow the gap.", "With spin–orbit coupling a gap in r²SCAN is usually too narrow, so it needn't be nearer the real one than the gap without.", "The ground state's values with spin–orbit coupling are our DFT code's without it, plus the changes that VASP finds in r²SCAN, since our DFT code can't add it with our PAW files that hold 4f electrons in the core.", "The magnetic orders were compared without spin–orbit coupling, which is strong on Os, and can change which is lowest.", "r²SCAN can choose the wrong magnetic order, or give one to a crystal that really has none."], "caution": "The crystal's structure or ground state is in some doubt; see the notes after the results.", "values": {"filled_shells": {"Sm 5d": {"electrons_per_atom": 1.2, "centre_eV": -3.4, "lower_mark_eV": -5.6, "upper_mark_eV": -1.8}, "Os 5d": {"electrons_per_atom": 5.3, "centre_eV": -4.27, "lower_mark_eV": -6.8, "upper_mark_eV": -0.2}, "O 2p": {"electrons_per_atom": 4.9, "centre_eV": -3.11, "lower_mark_eV": -5.8, "upper_mark_eV": -1.4}}, "shares_within_0.3_eV_of_the_valence_band_top_percent": {"O 2p": 48, "Os 5d": 45, "Sm 5d": 4, "the rest": 3}, "shares_within_0.3_eV_of_the_conduction_band_bottom_percent": {"Os 5d": 66, "O 2p": 25, "Sm 5d": 5, "the rest": 4}, "shares_of_the_highest_filled_state_percent": {"O 2p": 48, "Os 5d": 44, "Sm 5d": 4, "the rest": 3}, "shares_of_the_lowest_empty_state_percent": {"Os 5d": 67, "O 2p": 20, "Sm 5d": 8, "the rest": 5}}, "structure": {"cell": {"a": 10.755, "b": 7.398, "c": 7.473}, "sites": [["Sm", "4a", 0, 0, 0], ["Sm", "8g", 0.2252, 0.3, 0.25], ["Os", "4b", 0, 0.5, 0], ["O", "4c", 0, 0.424, 0.25], ["O", "8g", 0.1321, 0.0251, 0.25], ["O", "16h", 0.126, 0.3114, 0.5367]], "relaxed_in": "r²SCAN", "starting_structure": "a measured one from the Crystallography Open Database"}, "ground_state": {"method": "r²SCAN", "program": "our DFT code", "energy_above_hull_meV_per_atom": 5, "magnetic_order_without_4f_moments": "antiferromagnetic"}, "notes_on_the_results": {"notes": ["The remaining notes are on the crystal's structure and ground state.", "The crystal lies 5 meV per atom above another structure of this formula, in space group Pna2_1.", "The ground state's band edges weren't searched for again with spin–orbit coupling, so its gap with that may be too wide.", "Without a U, the gap in r²SCAN of a compound with moments on an open d shell can be several times too narrow."]}, "run_times": {"this_property": ["Our DFT code, r²SCAN single point with density of states (44 atoms, 48 k-points, 360-point k-mesh for the density of states, spin-polarised): 9.9 min on 16 vCPUs (AMD EPYC)."]}}